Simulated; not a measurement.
{"material": "amorphous Si₂₅Sb₁₅Se₆₀", "nominal_atomic_percent": {"Sb": 15.0, "Se": 60.0, "Si": 25.0}, "how_its_cells_were_made": "A learned potential (a NEP) cooled 6 melts of about 100 atoms (starting temperature 1200 K) at 0.7 K/ps, under 0.3 GPa, and another, PET-MAD, annealed them. VASP, in r²SCAN+rVV10 without spin, then relaxed each glass's atoms and volume at 0 K. The melts were cooled under a load, which was chosen to bring six trial glasses near their measured densities. So fast a quench leaves more disorder than a real glass has, and the composition may really crystallise or unmix.", "cell": "Number 1 of 6. One cell's values scatter about the glass's.", "atoms_in_the_cell": {"Sb": 14, "Se": 58, "Si": 24}, "structure": {"method": "A learned potential's quench, last relaxed in r²SCAN+rVV10 by our DFT code.", "cubic_cell_side_angstrom": 14.378, "positions_angstrom": {"Sb": [[2.06, 3.96, 4.28], [11.88, 6.57, 12.5], [5.77, 5.74, 14.11], [10.02, 4.21, 0.87], [7.18, 3.92, 1.43], [4.39, 0.57, 6.62], [0.36, 6.75, 5.4], [7.52, 11.7, 0.17], [10.12, 7.05, 0.4], [7.88, 7.28, 12.93], [0.08, 2.3, 5.47], [3.43, 0.95, 1.08], [5.44, 7.96, 1.67], [13.92, 6.81, 1.34]], "Se": [[5.32, 8.45, 6.59], [10.41, 2.56, 7.13], [3.92, 2.58, 11.77], [1.15, 10.08, 1.51], [12.47, 1.57, 14.15], [6.34, 9.29, 13.93], [6.8, 4.44, 11.11], [5.64, 7.88, 10.0], [1.63, 11.66, 4.55], [13.98, 10.74, 10.27], [9.76, 3.86, 12.67], [13.58, 8.48, 13.31], [2.53, 6.52, 8.16], [4.47, 11.69, 2.08], [9.15, 10.6, 5.21], [1.7, 0.2, 6.37], [7.16, 2.25, 4.89], [12.2, 12.11, 2.95], [2.98, 13.78, 9.57], [13.41, 8.92, 4.58], [10.2, 0.96, 3.75], [2.89, 10.24, 8.67], [0.97, 0.85, 12.46], [10.59, 0.44, 11.36], [11.53, 10.49, 7.86], [13.61, 0.08, 9.27], [2.6, 9.31, 12.27], [2.33, 3.08, 1.64], [7.72, 7.81, 2.92], [8.86, 7.7, 7.61], [12.83, 3.45, 10.88], [7.64, 10.79, 8.64], [13.22, 7.27, 8.77], [4.22, 0.61, 3.91], [1.41, 13.61, 1.04], [10.71, 8.86, 11.15], [1.21, 5.86, 11.47], [7.83, 12.1, 12.0], [1.44, 2.81, 9.15], [13.2, 4.86, 14.31], [6.6, 0.66, 10.03], [2.08, 6.66, 0.52], [5.43, 5.55, 4.46], [7.24, 4.44, 7.6], [7.54, 13.22, 3.31], [7.02, 1.25, 13.42], [14.01, 5.04, 3.5], [9.45, 5.16, 4.57], [3.85, 3.15, 6.68], [8.48, 13.9, 7.0], [9.64, 13.99, 0.64], [5.51, 11.97, 5.82], [12.19, 13.74, 6.15], [4.31, 13.17, 12.61], [9.58, 10.35, 0.96], [2.42, 7.86, 4.28], [13.99, 1.06, 3.26], [12.31, 12.16, 13.54]], "Si": [[12.3, 9.24, 9.67], [10.97, 12.16, 1.03], [1.33, 0.6, 8.58], [11.41, 2.38, 12.3], [11.28, 14.15, 13.4], [4.01, 8.27, 8.41], [1.02, 9.59, 3.75], [7.49, 5.59, 3.37], [6.2, 2.4, 11.54], [10.26, 0.57, 5.99], [3.09, 0.48, 11.6], [5.87, 3.85, 5.88], [14.35, 1.8, 10.6], [5.31, 12.98, 3.75], [7.77, 12.37, 5.43], [2.16, 11.94, 2.33], [6.88, 8.65, 8.25], [1.29, 7.56, 12.98], [12.19, 14.2, 3.91], [9.38, 9.92, 7.42], [8.66, 3.58, 6.03], [1.47, 9.45, 10.28], [0.95, 7.25, 9.68], [6.44, 13.92, 12.01]]}}, "density": {"method": "The volume that VASP's r²SCAN+rVV10 gave after the learned potential's quench.", "known_error": "It was about 4% under the measured density in 32 chalcogenide glasses and films.", "g_per_cm3": 3.89}, "thermal_conductivity": {"method": "Calculated by the harmonic theory of Allen and Feldman, in r²SCAN+rVV10 without spin, by our plane-wave PAW DFT code. That relaxed the cell's atoms again at its volume, to 0.003 eV/Å, and found its force constants by perturbation theory, at 300 eV and Γ. They were interpolated to 4×4×4 wavevectors, with the long-ranged forces of the Born charges. A mode's diffusivity sums its couplings to the others by the heat flux, and we gave that sum's delta function a Gaussian's standard deviation of 0.47 meV, which is four spacings of the lower half of the modes. The modes have Bose–Einstein statistics, and the structure is frozen at every temperature. Anharmonicity, the long free paths of sound waves, any electrons' heat and a film's interfaces are left out.", "known_error": "It usually reads low, and it failed its check on changes. For about 35 chalcogenide glasses and films at room temperature, it gave a median of about 0.75 of the measured value, and 0.6 to 1.15 for eight in ten. Most bulk selenides read about 0.7, as did Ge₂Sb₂Te₅, the best-measured film, while one laboratory's films and two Te-rich glasses mostly read high. It followed the changes among bulk Ge–Ga–Se glasses, but among like tellurides it did worse than assuming none. Other temperatures are unchecked, and many such glasses soften or crystallise below 600 K.", "at_300_k_w_per_m_k": 0.129, "along_x_y_and_z_at_300_k_w_per_m_k": [0.159, 0.112, 0.117], "by_temperature_w_per_m_k": {"100 K": 0.111, "150 K": 0.12, "200 K": 0.124, "250 K": 0.127, "300 K": 0.129, "400 K": 0.132, "500 K": 0.133, "600 K": 0.133}}, "dielectric_response": {"method": "Perturbation theory in r²SCAN+rVV10 by our DFT code, on one shifted k-point, with the ions' part from the harmonic modes at Γ. One soft mode can dominate that part in a cell.", "known_error": "These weren't checked against measurements, and defect levels in a quenched cell's gap can inflate them. In 99 chalcogenide cells the electronic constant was a median 6% above that of a method in VASP, and the static one 9%. In this cell, the program warned that the k-points may be too few for this response.", "electronic_dielectric_constant": 6.34, "static_dielectric_constant": 10.8, "mean_born_charges_e": {"Sb": 1.5, "Se": -1.31, "Si": 2.3}}, "run_times": ["r²SCAN+rVV10 relaxation, perturbation theory with a field and Allen–Feldman sums in our DFT code (96 atoms): 887 s on 16 vCPUs (AMD EPYC)."]}